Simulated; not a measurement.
{"formula": "Sr2GaTaO6", "space_group": "I4/m", "property": "point defect", "of": {"defect": "Li on Sr's site"}, "method": {"name": "HSE06 supercell at one k-point, with the atoms held where r²SCAN left them after a search in PBEsol, and corrected for its size", "program": "VASP 6.6.1, with our DFT code for the band gap and the permittivities, and pydefect 0.10.1 for the correction", "known_error": "Only two deep acceptors' levels were checked, which were 0.06 and 0.13 eV deeper than measured; it binds localised holes less deeply than our study in r²SCAN, by up to 2 eV in the widest gaps."}, "notes": ["Charges from +1 to −1 were calculated, in a supercell of 60 atoms whose images lie 9.6 Å apart. There, at one mean-value k-point, away from Γ, VASP relaxed eleven defect structures with PBEsol, and then, with r²SCAN, the best at each charge that the defect held. A relaxation stops, often at its first step in the second functional, once it is predicted to gain under 4 meV more in the first or 8 meV in the second, and that gain is counted. One that runs out of steps may have up to 50 meV left. The size correction (after Kumagai and Oba) uses a static permittivity of 25 to 27 by axis.", "This Li has no valence electron left to give once the defect's charge is −1, so at +1 the further holes are on the host's atoms. Only the nearest neighbours are listed, so longer bonds may be left out.", "In such a compound of Ta, HSE06's gap may be too wide as well as too narrow, and the levels' depths err with it.", "The remaining notes are on the crystal's structure and ground state.", "In a wide-gap oxide of Ti, V, Nb, Ta, Mo or W, the gap in r²SCAN is typically 0 to 15% below the measured edge of absorption, by our tests.", "With spin–orbit coupling a gap in r²SCAN is usually too narrow, so it needn't be nearer the real one than the gap without."], "caution": "Some of these results are doubtful; see the notes after them.", "structure": {"cell": {"a": 5.561, "c": 7.927}, "sites": [["Sr", "4d", 0, 0.5, 0.25], ["Ga", "2a", 0, 0, 0], ["Ta", "2b", 0, 0, 0.5], ["O", "4e", 0, 0, 0.2503], ["O", "8h", 0.2222, 0.2777, 0]], "relaxed_in": "r²SCAN", "starting_structure": "a measured one from the Crystallography Open Database"}, "values": {"host_band_gap_eV": 5.66, "stable_charges": null, "transition_levels": [{"charges": "+1/-1", "above_valence_band_eV": null, "below_conduction_band_eV": null}]}, "ground_state": {"method": "r²SCAN", "program": "our DFT code", "energy_above_hull_meV_per_atom": 0, "magnetic_order": "none"}, "notes_on_the_results": {"notes": ["VASP then ran HSE06 on three of the defect's structures and on the perfect cell, with the atoms held. Those are the states that were stable in r²SCAN or might become so, and the hybrid hasn't tested any other charge. The valence-band top is the perfect cell's highest level, moved by r²SCAN's step from its k-point to the true top, and the gap of 5.7 eV is HSE06's by our DFT code. These values leave out spin–orbit coupling, which narrows the ground state's gap by 0.11 eV.", "As the Fermi level rises through the gap, the defect's charge seems to go from +1 to −1. (+1/−1) isn't settled: at a charge of 0, the study in r²SCAN, with self-interaction taken out, traps its hole, and the hybrid binds it less than that study does, and by under 0.6 eV if at all, on a structure from that study. Whatever that state's energy, the charges +1 and −1 cross 0.72 eV above the valence-band top and 4.94 eV below the conduction-band bottom, so the acceptor level is at least that deep. The charge of +1 may not be stable at all, since the state at a charge of 0 may lie lower.", "Counting from the valence-band top, the study from r²SCAN's energies, in the same gap, has (+1/0) unsettled at 0.53 eV; (0/−1) at 0.74 eV. That study's energy at a charge of 0 isn't plain r²SCAN's, whose self-interaction tends to spread a carrier. The trapped hole's energy is taken from its orbital, as calculated in the same structure without that carrier.", "At a charge of −1, it has 6 O at 2.03 to 2.81 Å, where Sr had 12 O at 2.64 to 2.95 Å (of which 6 O are now 3.17 to 3.65 Å away), and lies 0.8 Å off the site. At a charge of +1, it has 9 O at 2.09 to 2.98 Å, where Sr had 12 O at 2.64 to 2.95 Å (of which 3 O are now 3.30 to 3.51 Å away), and lies 0.6 Å off the site, and one O atom has moved 1.6 Å off its site, and two O have formed a bond of 1.51 Å.", "At a charge of +1, HSE06 leaves a force of 0.8 eV/Å, net of any in the perfect cell, on an atom, so that state might gain up to some tenths of an eV by relaxing. With self-interaction taken out, the study in r²SCAN traps a hole 0.74 eV from the valence-band top, at a charge of 0. Methods can differ by half an eV or more on such a carrier, even on one structure.", "These further numbers aren't settled. A state at a charge of 0 isn't counted, since a carrier is bound less than in r²SCAN with its self-interaction taken out. If it is counted, then by HSE06's own states, at +1, 0 and −1, the metastable (0/−1) lies 0.44 eV above the valence-band top."]}, "run_times": {"this_property": ["Our DFT code, HSE06 single point with band energies (10 atoms, 4×4×4 k-mesh, bands at 3 k-points): 24 s on 16 vCPUs (AMD EPYC).", "Our DFT code, r²SCAN single point with band energies (10 atoms, 6×6×6 k-mesh, bands at 4 k-points): 11 s on 4 vCPUs (AMD EPYC).", "Our DFT code, r²SCAN DFPT Γ-point phonons, permittivity and Born charges with their ground state (10 atoms, 4×4×4 k-mesh, further k-points of its own for the field's response): 21 s on 16 vCPUs (Intel Xeon).", "pydefect, finite-size charge corrections, 27 runs: 1 to 3 s each on 4 vCPUs (AMD EPYC), summing to 61 s.", "Its runs, timed or not, include those on the perfect crystal, and the semilocal search for the defect's structures."]}}